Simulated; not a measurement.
{"formula": "C6H11N15O6", "space_group": "P-1", "property": "electric field gradients and quadrupole couplings", "method": {"name": "r²SCAN+rVV10", "program": "dft", "known_error": "In our tests on 74 crystals, 83 quadrupole couplings of various elements lay typically 10% from the measured ones, and within 25% four times in five, though small ones can be far off."}, "notes": ["The gradients are for atoms at rest. Vzz is the tensor's principal value of largest size. A coupling is the size of eQVzz/h, for the isotope's tabulated quadrupole moment Q (Stone, IAEA, INDC(NDS)-0833, 2021). A site's number counts its element's sites in the structure's order.", "Our tests had no ²H, and no ¹⁴N in a molecule. Where water or a CH₃, NH₃ or NH₄ group turns, a measured coupling is an average, and can be far smaller."], "caution": "Some of these results are doubtful; see the notes after them.", "structure": {"cell": {"a": 7.11, "b": 10.457, "c": 10.819, "alpha": 112.3, "beta": 97.22, "gamma": 98.85}, "sites": [["C", "2i", 0.0105, 0.3139, 0.1963], ["C", "2i", 0.0686, 0.9079, 0.6294], ["C", "2i", 0.1029, 0.8067, 0.8031], ["C", "2i", 0.1578, 0.8926, 0.9426], ["C", "2i", 0.3006, 0.8393, 0.5436], ["C", "2i", 0.3096, 0.5119, 0.8611], ["H", "2i", 0.04, 0.7107, 0.2341], ["H", "2i", 0.1101, 0.2133, 0.8258], ["H", "2i", 0.1348, 0.9878, 0.398], ["H", "2i", 0.1498, 0.0478, 0.266], ["H", "2i", 0.1755, 0.4467, 0.9908], ["H", "2i", 0.2575, 0.3784, 0.6645], ["H", "2i", 0.3201, 0.7559, 0.1184], ["H", "2i", 0.4086, 0.6154, 0.6503], ["H", "2i", 0.4676, 0.5092, 0.3634], ["H", "2i", 0.4955, 0.7028, 0.9284], ["H", "2i", 0.5193, 0.7049, 0.1532], ["O", "2i", 0.1463, 0.4302, 0.4218], ["O", "2i", 0.16, 0.5481, 0.2939], ["O", "2i", 0.3005, 0.0958, 0.131], ["O", "2i", 0.3515, 0.081, 0.9328], ["O", "2i", 0.4216, 0.8614, 0.3667], ["O", "2i", 0.4404, 0.2508, 0.5273], ["N", "2i", 0.0206, 0.3003, 0.0687], ["N", "2i", 0.0787, 0.0321, 0.3361], ["N", "2i", 0.0812, 0.828, 0.017], ["N", "2i", 0.1031, 0.289, 0.7893], ["N", "2i", 0.1111, 0.4395, 0.3118], ["N", "2i", 0.152, 0.833, 0.6932], ["N", "2i", 0.1643, 0.9117, 0.532], ["N", "2i", 0.1977, 0.4204, 0.8939], ["N", "2i", 0.2767, 0.0315, 0.0069], ["N", "2i", 0.3035, 0.7886, 0.6374], ["N", "2i", 0.3155, 0.4807, 0.7298], ["N", "2i", 0.3862, 0.6724, 0.0912], ["N", "2i", 0.4083, 0.6363, 0.9564], ["N", "2i", 0.4372, 0.8148, 0.4552], ["N", "2i", 0.4674, 0.5612, 0.7003]], "relaxed_in": "r²SCAN+rVV10", "starting_structure": "a measured one from the Crystallography Open Database"}, "values": {"sites": {"C1": {"Vzz_1e21_V_per_m2": 1.88, "asymmetry": 0.42}, "C2": {"Vzz_1e21_V_per_m2": -1.79, "asymmetry": 0.25}, "C3": {"Vzz_1e21_V_per_m2": 1.92, "asymmetry": 0.51}, "C4": {"Vzz_1e21_V_per_m2": 2.01, "asymmetry": 0.3}, "C5": {"Vzz_1e21_V_per_m2": 1.36, "asymmetry": 0.34}, "C6": {"Vzz_1e21_V_per_m2": 2.3, "asymmetry": 0.07}, "H1": {"Vzz_1e21_V_per_m2": 3.5, "asymmetry": 0.17, "isotope": "2H", "quadrupole_coupling_size_MHz": 0.242, "highest_NQR_line_MHz": 0.192}, "H2": {"Vzz_1e21_V_per_m2": 3.51, "asymmetry": 0.18, "isotope": "2H", "quadrupole_coupling_size_MHz": 0.243, "highest_NQR_line_MHz": 0.193}, "H3": {"Vzz_1e21_V_per_m2": 2.95, "asymmetry": 0.19, "isotope": "2H", "quadrupole_coupling_size_MHz": 0.204, "highest_NQR_line_MHz": 0.162}, "H4": {"Vzz_1e21_V_per_m2": 3.48, "asymmetry": 0.19, "isotope": "2H", "quadrupole_coupling_size_MHz": 0.24, "highest_NQR_line_MHz": 0.192}, "H5": {"Vzz_1e21_V_per_m2": 3.29, "asymmetry": 0.17, "isotope": "2H", "quadrupole_coupling_size_MHz": 0.227, "highest_NQR_line_MHz": 0.18}, "H6": {"Vzz_1e21_V_per_m2": 3.38, "asymmetry": 0.19, "isotope": "2H", "quadrupole_coupling_size_MHz": 0.233, "highest_NQR_line_MHz": 0.186}, "H7": {"Vzz_1e21_V_per_m2": 3.43, "asymmetry": 0.18, "isotope": "2H", "quadrupole_coupling_size_MHz": 0.237, "highest_NQR_line_MHz": 0.188}, "H8": {"Vzz_1e21_V_per_m2": 3.26, "asymmetry": 0.21, "isotope": "2H", "quadrupole_coupling_size_MHz": 0.225, "highest_NQR_line_MHz": 0.181}, "H9": {"Vzz_1e21_V_per_m2": 3.54, "asymmetry": 0.17, "isotope": "2H", "quadrupole_coupling_size_MHz": 0.245, "highest_NQR_line_MHz": 0.194}, "H10": {"Vzz_1e21_V_per_m2": 3.36, "asymmetry": 0.18, "isotope": "2H", "quadrupole_coupling_size_MHz": 0.232, "highest_NQR_line_MHz": 0.185}, "H11": {"Vzz_1e21_V_per_m2": 3.58, "asymmetry": 0.16, "isotope": "2H", "quadrupole_coupling_size_MHz": 0.248, "highest_NQR_line_MHz": 0.196}, "O1": {"Vzz_1e21_V_per_m2": -22.4, "asymmetry": 0.66, "isotope": "17O", "quadrupole_coupling_size_MHz": 13.9, "highest_NQR_line_MHz": 3.88}, "O2": {"Vzz_1e21_V_per_m2": -21.9, "asymmetry": 0.71, "isotope": "17O", "quadrupole_coupling_size_MHz": 13.6, "highest_NQR_line_MHz": 3.76}, "O3": {"Vzz_1e21_V_per_m2": -21.7, "asymmetry": 0.71, "isotope": "17O", "quadrupole_coupling_size_MHz": 13.4, "highest_NQR_line_MHz": 3.73}, "O4": {"Vzz_1e21_V_per_m2": -21.6, "asymmetry": 0.79, "isotope": "17O", "quadrupole_coupling_size_MHz": 13.4, "highest_NQR_line_MHz": 3.66}, "O5": {"Vzz_1e21_V_per_m2": -22.1, "asymmetry": 0.69, "isotope": "17O", "quadrupole_coupling_size_MHz": 13.7, "highest_NQR_line_MHz": 3.81}, "O6": {"Vzz_1e21_V_per_m2": -22.0, "asymmetry": 0.7, "isotope": "17O", "quadrupole_coupling_size_MHz": 13.6, "highest_NQR_line_MHz": 3.79}, "N1": {"Vzz_1e21_V_per_m2": -8.95, "asymmetry": 0.33, "Vzz_axis": "at 64° to its shortest bond (to N)", "isotope": "14N", "quadrupole_coupling_size_MHz": 4.43, "highest_NQR_line_MHz": 3.69}, "N2": {"Vzz_1e21_V_per_m2": -8.01, "asymmetry": 0.44, "Vzz_axis": "at 86° to the line to its nearest atom, an H", "isotope": "14N", "quadrupole_coupling_size_MHz": 3.96, "highest_NQR_line_MHz": 3.41}, "N3": {"Vzz_1e21_V_per_m2": -8.84, "asymmetry": 0.37, "Vzz_axis": "at 64° to its shortest bond (to N)", "isotope": "14N", "quadrupole_coupling_size_MHz": 4.37, "highest_NQR_line_MHz": 3.68}, "N4": {"Vzz_1e21_V_per_m2": -12.2, "asymmetry": 0.78, "Vzz_axis": "at 63° to the line to its nearest atom, an H", "isotope": "14N", "quadrupole_coupling_size_MHz": 6.01, "highest_NQR_line_MHz": 5.68}, "N5": {"Vzz_1e21_V_per_m2": -1.88, "asymmetry": 0.36, "Vzz_axis": "at 61° to its shortest bond (to O)", "isotope": "14N", "quadrupole_coupling_size_MHz": 0.932, "highest_NQR_line_MHz": 0.784}, "N6": {"Vzz_1e21_V_per_m2": -9.8, "asymmetry": 0.29, "Vzz_axis": "at 90° to its shortest bond (to N)", "isotope": "14N", "quadrupole_coupling_size_MHz": 4.84, "highest_NQR_line_MHz": 3.99}, "N7": {"Vzz_1e21_V_per_m2": -5.88, "asymmetry": 0.91, "Vzz_axis": "at 52° to its shortest bond (to C)", "isotope": "14N", "quadrupole_coupling_size_MHz": 2.91, "highest_NQR_line_MHz": 2.84}, "N8": {"Vzz_1e21_V_per_m2": -11.1, "asymmetry": 0.51, "Vzz_axis": "at 89° to the line to its nearest atom, an H", "isotope": "14N", "quadrupole_coupling_size_MHz": 5.5, "highest_NQR_line_MHz": 4.83}, "N9": {"Vzz_1e21_V_per_m2": -2.03, "asymmetry": 0.23, "Vzz_axis": "at 62° to its shortest bond (to O)", "isotope": "14N", "quadrupole_coupling_size_MHz": 1.0, "highest_NQR_line_MHz": 0.811}, "N10": {"Vzz_1e21_V_per_m2": -8.44, "asymmetry": 0.94, "Vzz_axis": "at 32° to its shortest bond (to C)", "isotope": "14N", "quadrupole_coupling_size_MHz": 4.17, "highest_NQR_line_MHz": 4.11}, "N11": {"Vzz_1e21_V_per_m2": -10.9, "asymmetry": 0.49, "Vzz_axis": "at 77° to the line to its nearest atom, an H", "isotope": "14N", "quadrupole_coupling_size_MHz": 5.4, "highest_NQR_line_MHz": 4.7}, "N12": {"Vzz_1e21_V_per_m2": -12.3, "asymmetry": 0.77, "Vzz_axis": "at 64° to the line to its nearest atom, an H", "isotope": "14N", "quadrupole_coupling_size_MHz": 6.07, "highest_NQR_line_MHz": 5.71}, "N13": {"Vzz_1e21_V_per_m2": -11.3, "asymmetry": 0.48, "Vzz_axis": "at 90° to the line to its nearest atom, an H", "isotope": "14N", "quadrupole_coupling_size_MHz": 5.59, "highest_NQR_line_MHz": 4.87}, "N14": {"Vzz_1e21_V_per_m2": -1.85, "asymmetry": 0.51, "Vzz_axis": "at 62° to its shortest bond (to O)", "isotope": "14N", "quadrupole_coupling_size_MHz": 0.915, "highest_NQR_line_MHz": 0.802}, "N15": {"Vzz_1e21_V_per_m2": -12.0, "asymmetry": 0.87, "Vzz_axis": "at 63° to the line to its nearest atom, an H", "isotope": "14N", "quadrupole_coupling_size_MHz": 5.94, "highest_NQR_line_MHz": 5.74}}}, "ground_state": {"method": "r²SCAN+rVV10", "program": "dft", "energy_above_hull_meV_per_atom": 493, "magnetic_order": "none"}, "notes_on_the_results": {"notes": ["By Löwdin's projections, N12's p orbital along the axis of Vzz holds 1.79 electrons, and the two across it 1.16 each on average; N15's p orbital along the axis of Vzz holds 1.78 electrons, and the two across it 1.17 each on average; N4's p orbital along the axis of Vzz holds 1.78 electrons, and the two across it 1.17 each on average. These counts move charge from anions to cations, so they compare only between sites with like neighbours, and to about 0.03 electron. In our tests such counts followed large changes of a gradient, but not always those of about 10%.", "Where the asymmetry is near 1, Vzz's sign and axis say little.", "The remaining notes are on the crystal's structure and ground state.", "In our tests on crystals of molecules, so narrow a gap in r²SCAN+rVV10 was typically 25 to 40% narrower than HSE06's, which may itself be too narrow."]}, "run_times": {"this_property": ["r²SCAN+rVV10 single point with electric field gradients (76 atoms, 60 k-points): 53 s on 16 vCPUs (Intel Xeon).", "r²SCAN+rVV10 single point (76 atoms, 60 k-points): 73 s on 16 vCPUs (Intel Xeon).", "Together these used 34 vCPU-minutes."]}}